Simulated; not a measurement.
{"formula": "TiV5(PO4)6", "space_group": "P1", "property": "electric field gradients and quadrupole couplings", "method": {"name": "r²SCAN+U (U = 1.4 eV on Ti and 1 eV on V)", "program": "dft", "known_error": "In our tests on 74 crystals, none a known magnet or with a U, 83 quadrupole couplings lay typically 10% from the measured ones, but small ones can be far off, and in four salts with nearly degenerate d orbitals Fe's Mössbauer splittings were mostly 1.6 to 3 times too large."}, "notes": ["The gradients are for atoms at rest. Vzz is the tensor's principal value of largest size. A coupling is the size of eQVzz/h, for the isotope's tabulated quadrupole moment Q (Stone, IAEA, INDC(NDS)-0833, 2021). A site's number counts its element's sites in the structure's order.", "The gradients are those of the magnetic state, whose order, uneven filling of the orbitals or slight distortion can give a site a gradient or an asymmetry that the structure's symmetry forbids. Where it makes a site's atoms differ, the largest is given. An NQR line leaves out the hyperfine field of that order, which would split it.", "The remaining notes are on the crystal's structure and ground state.", "In our tests on oxides, the gap in r²SCAN with a U missed measured ones by 0.5 eV on average, and was about as often too wide as too narrow.", "r²SCAN+U can choose the wrong magnetic order, or give one to a crystal that really has none.", "With a U, an order of the d orbitals can distort a crystal far more than it really does."], "caution": "Some of these results are doubtful; see the notes after them.", "values": {"sites": {"Ti": {"Vzz_1e21_V_per_m2": -0.83, "asymmetry": 0.64, "isotope": "49Ti", "quadrupole_coupling_size_MHz": 4.97, "highest_NQR_line_MHz": 1.02}, "V1": {"Vzz_1e21_V_per_m2": -2.48, "asymmetry": 0.34, "Vzz_axis": "at 28° to its shortest bond (to O)", "isotope": "51V", "quadrupole_coupling_size_MHz": 3.11, "highest_NQR_line_MHz": 0.659}, "V2": {"Vzz_1e21_V_per_m2": 6.92, "asymmetry": 1.0, "isotope": "51V", "quadrupole_coupling_size_MHz": 8.7, "highest_NQR_line_MHz": 1.67}, "V3": {"Vzz_1e21_V_per_m2": -6.89, "asymmetry": 0.85, "Vzz_axis": "at 78° to its shortest bond (to O)", "isotope": "51V", "quadrupole_coupling_size_MHz": 8.66, "highest_NQR_line_MHz": 1.71}, "V4": {"Vzz_1e21_V_per_m2": -5.43, "asymmetry": 0.33, "Vzz_axis": "at 63° to its shortest bond (to O)", "isotope": "51V", "quadrupole_coupling_size_MHz": 6.82, "highest_NQR_line_MHz": 1.45}, "V5": {"Vzz_1e21_V_per_m2": -7.45, "asymmetry": 0.67, "Vzz_axis": "at 79° to its shortest bond (to O)", "isotope": "51V", "quadrupole_coupling_size_MHz": 9.36, "highest_NQR_line_MHz": 1.91}, "P1": {"Vzz_1e21_V_per_m2": 2.26, "asymmetry": 0.65}, "P2": {"Vzz_1e21_V_per_m2": 1.7, "asymmetry": 0.72}, "P3": {"Vzz_1e21_V_per_m2": 2.06, "asymmetry": 0.45}, "P4": {"Vzz_1e21_V_per_m2": 2.08, "asymmetry": 0.87}, "P5": {"Vzz_1e21_V_per_m2": 2.22, "asymmetry": 0.77}, "P6": {"Vzz_1e21_V_per_m2": 1.97, "asymmetry": 0.73}, "O1": {"Vzz_1e21_V_per_m2": 9.79, "asymmetry": 0.12, "isotope": "17O", "quadrupole_coupling_size_MHz": 6.06, "highest_NQR_line_MHz": 1.81}, "O2": {"Vzz_1e21_V_per_m2": 9.64, "asymmetry": 0.57, "isotope": "17O", "quadrupole_coupling_size_MHz": 5.97, "highest_NQR_line_MHz": 1.7}, "O3": {"Vzz_1e21_V_per_m2": 9.49, "asymmetry": 0.57, "isotope": "17O", "quadrupole_coupling_size_MHz": 5.88, "highest_NQR_line_MHz": 1.67}, "O4": {"Vzz_1e21_V_per_m2": 9.77, "asymmetry": 0.04, "isotope": "17O", "quadrupole_coupling_size_MHz": 6.05, "highest_NQR_line_MHz": 1.81}, "O5": {"Vzz_1e21_V_per_m2": 9.76, "asymmetry": 0.11, "isotope": "17O", "quadrupole_coupling_size_MHz": 6.04, "highest_NQR_line_MHz": 1.81}, "O6": {"Vzz_1e21_V_per_m2": 9.58, "asymmetry": 0.52, "isotope": "17O", "quadrupole_coupling_size_MHz": 5.93, "highest_NQR_line_MHz": 1.7}, "O7": {"Vzz_1e21_V_per_m2": 9.7, "asymmetry": 0.59, "isotope": "17O", "quadrupole_coupling_size_MHz": 6.01, "highest_NQR_line_MHz": 1.7}, "O8": {"Vzz_1e21_V_per_m2": 9.91, "asymmetry": 0.15, "isotope": "17O", "quadrupole_coupling_size_MHz": 6.14, "highest_NQR_line_MHz": 1.83}, "O9": {"Vzz_1e21_V_per_m2": 9.85, "asymmetry": 0.13, "isotope": "17O", "quadrupole_coupling_size_MHz": 6.1, "highest_NQR_line_MHz": 1.82}, "O10": {"Vzz_1e21_V_per_m2": 9.63, "asymmetry": 0.57, "isotope": "17O", "quadrupole_coupling_size_MHz": 5.96, "highest_NQR_line_MHz": 1.69}, "O11": {"Vzz_1e21_V_per_m2": 9.77, "asymmetry": 0.63, "isotope": "17O", "quadrupole_coupling_size_MHz": 6.05, "highest_NQR_line_MHz": 1.7}, "O12": {"Vzz_1e21_V_per_m2": 9.99, "asymmetry": 0.1, "isotope": "17O", "quadrupole_coupling_size_MHz": 6.18, "highest_NQR_line_MHz": 1.85}, "O13": {"Vzz_1e21_V_per_m2": 9.49, "asymmetry": 0.12, "isotope": "17O", "quadrupole_coupling_size_MHz": 5.88, "highest_NQR_line_MHz": 1.76}, "O14": {"Vzz_1e21_V_per_m2": 9.71, "asymmetry": 0.62, "isotope": "17O", "quadrupole_coupling_size_MHz": 6.01, "highest_NQR_line_MHz": 1.69}, "O15": {"Vzz_1e21_V_per_m2": 9.54, "asymmetry": 0.65, "isotope": "17O", "quadrupole_coupling_size_MHz": 5.91, "highest_NQR_line_MHz": 1.66}, "O16": {"Vzz_1e21_V_per_m2": 10.0, "asymmetry": 0.15, "isotope": "17O", "quadrupole_coupling_size_MHz": 6.19, "highest_NQR_line_MHz": 1.85}, "O17": {"Vzz_1e21_V_per_m2": 10.1, "asymmetry": 0.14, "isotope": "17O", "quadrupole_coupling_size_MHz": 6.28, "highest_NQR_line_MHz": 1.88}, "O18": {"Vzz_1e21_V_per_m2": 9.57, "asymmetry": 0.6, "isotope": "17O", "quadrupole_coupling_size_MHz": 5.93, "highest_NQR_line_MHz": 1.67}, "O19": {"Vzz_1e21_V_per_m2": 9.72, "asymmetry": 0.66, "isotope": "17O", "quadrupole_coupling_size_MHz": 6.02, "highest_NQR_line_MHz": 1.69}, "O20": {"Vzz_1e21_V_per_m2": 9.58, "asymmetry": 0.06, "isotope": "17O", "quadrupole_coupling_size_MHz": 5.93, "highest_NQR_line_MHz": 1.78}, "O21": {"Vzz_1e21_V_per_m2": 9.96, "asymmetry": 0.12, "isotope": "17O", "quadrupole_coupling_size_MHz": 6.16, "highest_NQR_line_MHz": 1.84}, "O22": {"Vzz_1e21_V_per_m2": 9.6, "asymmetry": 0.62, "isotope": "17O", "quadrupole_coupling_size_MHz": 5.94, "highest_NQR_line_MHz": 1.68}, "O23": {"Vzz_1e21_V_per_m2": 9.3, "asymmetry": 0.47, "isotope": "17O", "quadrupole_coupling_size_MHz": 5.76, "highest_NQR_line_MHz": 1.66}, "O24": {"Vzz_1e21_V_per_m2": 9.68, "asymmetry": 0.05, "isotope": "17O", "quadrupole_coupling_size_MHz": 5.99, "highest_NQR_line_MHz": 1.8}}}, "structure": {"cell": {"a": 8.39, "b": 8.443, "c": 8.474, "alpha": 60.68, "beta": 61.01, "gamma": 61.14}, "sites": [["Ti", "1a", 0, 0, 0], ["V", "1a", 0.1453, 0.1417, 0.1455], ["V", "1a", 0.2886, 0.2832, 0.2855], ["V", "1a", 0.5004, 0.5026, 0.504], ["V", "1a", 0.6455, 0.6431, 0.6444], ["V", "1a", 0.7887, 0.7827, 0.7872], ["P", "1a", 0.0998, 0.6845, 0.3944], ["P", "1a", 0.1892, 0.6001, 0.8952], ["P", "1a", 0.3958, 0.099, 0.6871], ["P", "1a", 0.6, 0.8901, 0.1881], ["P", "1a", 0.6878, 0.3923, 0.1012], ["P", "1a", 0.8929, 0.1866, 0.6006], ["O", "1a", 0.0361, 0.6427, 0.8216], ["O", "1a", 0.0519, 0.2028, 0.404], ["O", "1a", 0.0799, 0.8872, 0.2366], ["O", "1a", 0.1388, 0.7587, 0.9674], ["O", "1a", 0.1416, 0.5315, 0.325], ["O", "1a", 0.2047, 0.4011, 0.0522], ["O", "1a", 0.2362, 0.0772, 0.888], ["O", "1a", 0.2537, 0.6487, 0.4641], ["O", "1a", 0.3269, 0.1393, 0.5326], ["O", "1a", 0.3893, 0.5931, 0.7387], ["O", "1a", 0.4018, 0.0464, 0.207], ["O", "1a", 0.4597, 0.2558, 0.6534], ["O", "1a", 0.5345, 0.321, 0.1381], ["O", "1a", 0.5555, 0.8987, 0.7027], ["O", "1a", 0.5931, 0.7312, 0.3876], ["O", "1a", 0.6436, 0.8199, 0.0354], ["O", "1a", 0.6516, 0.4537, 0.2577], ["O", "1a", 0.703, 0.553, 0.9003], ["O", "1a", 0.7357, 0.3853, 0.5928], ["O", "1a", 0.7603, 0.9624, 0.1406], ["O", "1a", 0.8224, 0.0318, 0.6431], ["O", "1a", 0.89, 0.2338, 0.0773], ["O", "1a", 0.8967, 0.6995, 0.553], ["O", "1a", 0.9654, 0.1361, 0.7605]], "relaxed_in": "r²SCAN+U (U = 1.4 eV on Ti and 1 eV on V)", "starting_structure": "a calculated one from the Materials Project"}, "ground_state": {"method": "r²SCAN+U", "program": "dft", "energy_above_hull_meV_per_atom": 32, "magnetic_order": "antiferromagnetic", "kind_of_order_is_decided_in_this_method": false}, "notes_on_the_results": {"notes": ["By Löwdin's projections, V2's d orbitals hold 3.17 electrons, and dxy + dx²−y² − (dxz + dyz)/2 − dz² is +0.46, with z along the axis of Vzz; V3's d orbitals hold 3.16 electrons, and dxy + dx²−y² − (dxz + dyz)/2 − dz² is −0.54, with z along the axis of Vzz; V5's d orbitals hold 3.16 electrons, and dxy + dx²−y² − (dxz + dyz)/2 − dz² is −0.54, with z along the axis of Vzz. These counts move charge from anions to cations, so they compare only between sites with like neighbours, and to about 0.03 electron. A positive imbalance makes Vzz more positive, but uneven p orbitals, which aren't counted, often outweigh it.", "Where the asymmetry is near 1, Vzz's sign and axis say little.", "The remaining notes are on the crystal's structure and ground state.", "The crystal's structure is within 0.1 Å of space group R3.", "The crystal's relaxation began in space group R3 with 36 atoms in the primitive cell, and didn't keep that symmetry.", "The magnetic order is undecided, since the lowest states are too close to rank with confidence.", "The electrons with a U may settle in several states, and this is the lowest that a search found in this cell."]}, "run_times": {"this_property": ["r²SCAN+U single point with electric field gradients (72 atoms, 108 k-points, spin-polarised): 6.7 min on 32 vCPUs (AMD EPYC).", "r²SCAN+U single point with electric field gradients (72 atoms, 64 k-points, spin-polarised): 9.8 min on 16 vCPUs (AMD EPYC).", "r²SCAN+U single point (72 atoms, 108 k-points, spin-polarised): 14 min on 32 vCPUs (AMD EPYC).", "Together these used 13 vCPU-hours."]}}